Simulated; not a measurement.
{"formula": "BaClF", "space_group": "P4/nmm", "property": "sound speeds, the Debye temperature, and rough estimates of the thermal conductivity", "method": {"name": "Christoffel's equation for sound, starting from the crystal as relaxed in rev-vdW-DF2", "program": "VASP 6.6.1", "run_in": "rev-vdW-DF2", "by_quantity": ["Debye temperature, longitudinal speed of sound, transverse speed of sound: rev-vdW-DF2, from the elastic constants"], "in_general": "The elastic constants, from strained cells in the ground state's own method, give the speeds and the Debye temperature. Cahill's model gives the conductivity of a glass, and Slack's formula a rough one for the crystal, with no scattering calculated and the anharmonicity guessed from Poisson's ratio. In our test on 51 measured crystals, with r²SCAN's elastic constants, Slack's was typically off by a factor of 2.6, either way. The ground state's own program gives the stresses. Our own scripts fit the elastic constants to them, and apply the published formulas."}, "structure": {"origin_choice": 2, "cell": {"a": 4.377, "c": 7.231}, "sites": [["Ba", "2c", 0.25, 0.25, 0.2056], ["Cl", "2c", 0.25, 0.25, 0.6478], ["F", "2a", 0.75, 0.25, 0]], "relaxed_in": "rev-vdW-DF2", "starting_structure": "a measured one from the Crystallography Open Database"}, "values": {"longitudinal_sound_speed_of_a_polycrystal_in_km/s": 4.02, "shear_sound_speed_of_a_polycrystal_in_km/s": 2.13, "Debye_mean_of_the_sound_speeds_in_km/s": 2.37, "highest_sound_speed_in_any_direction_in_km/s": 4.09, "lowest_sound_speed_in_any_direction_in_km/s": 1.93, "acoustic_impedance_of_a_polycrystal_in_MRayl": 18.5, "Debye_temperature_from_the_elastic_constants_in_K": 248, "least_lattice_thermal_conductivity_at_300_K_by_Cahill's_model_in_W/(m_K)": 0.54, "lattice_thermal_conductivity_at_300_K_by_Slack's_formula_in_W/(m_K)": 2.6}, "notes_on_the_results": {"notes": ["Sound, from the elastic constants by VASP's rev-vdW-DF2: in a polycrystal 4.02 km/s lengthwise and 2.13 in shear, from a bulk modulus of 46.6 GPa, a shear modulus of 20.8 GPa and a density of 4.60 g/cm³. Its acoustic impedance is 18.5 MRayl.", "The three waves' speeds in km/s are 4.06, 2.35 and 2.12 along a; 3.80, 2.12 and 2.12 along c. Over all directions they range from 1.93 to 4.09.", "Debye temperature: 248 K, from a mean speed of 2.37 km/s, which is over the single crystal's directions and weights the slowest waves most.", "Cahill's model gives 0.54 W/(m K) at 300 K for the conductivity that its lattice would have as a glass, which is roughly the least that it could have.", "Slack's formula gives 2.6 W/(m K) at 300 K, for 6 atoms in the primitive cell and a Grüneisen parameter of 1.81, which is only guessed from Poisson's ratio, 0.31. No scattering of phonons was calculated."]}, "run_times": {"this_calculation": ["The learned potential PET-OMat, finite-difference Hessian to precondition DFT's relaxation, 4 runs (6 atoms): 8 to 9 s each on 4 vCPUs (Intel Xeon), summing to 33 s.", "VASP, rev-vdW-DF2 relaxation in a fixed cell for the elastic constants, 4 runs (6 atoms, 128 k-points): from 73 s (2 steps) to 1.7 min (3 steps) on 16 vCPUs, summing to 5.8 min.", "Together these used 95 vCPU-minutes."]}}